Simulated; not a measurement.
{"title": "HF breaking the Si–O back bond of (*N)(*O)₂Si(NH₂), with H₂O as the proton's relay, on amorphous Si₂N₂O with 1.7 NH₂, 3.4 OH and 3.4 NH per nm², at site 2", "sort": "cleavage of a back bond", "process": "chemical etching, by neutral molecules or atoms in a vacuum, with no ions, light or solvent", "equation": "(*N)(*O)₂Si(NH₂) + HF(g) + H₂O(g) → (*N)(*O)SiF(NH₂) + *OH + H₂O(g)", "notation": "A star marks an atom that is bound to the rest of the solid, a dot a dangling bond, and (g) one molecule or atom in the gas.", "surface": "amorphous Si₂N₂O with 1.7 NH₂, 3.4 OH and 3.4 NH per nm². The values are those of this slab's site 2 alone, and a glass's other sites can differ widely, even with the same formula.", "molecules": ["HF, hydrogen fluoride", "H₂O, water"], "series": [{"series": "A molecule breaks one of a surface atom's bonds (the etchant: HF; the surface: amorphous Si₂N₂O with 1.7 NH₂, 3.4 OH and 3.4 NH per nm²; the site: 2; the bond: to *O (a back bond); the atom's end groups: (NH₂); the atom's bonds to the solid: 3)", "what_changes": "the proton's relay", "here": "H₂O"}, {"series": "A molecule breaks one of a surface atom's bonds (the etchant: HF; the proton's relay: H₂O; the surface: amorphous Si₂N₂O with 1.7 NH₂, 3.4 OH and 3.4 NH per nm²; the site: 2; the atom's end groups: (NH₂); the atom's bonds to the solid: 3; the kind of bond: one to the solid)", "what_changes": "the bond", "here": "to *O (a back bond)"}, {"series": "A molecule breaks one of a surface atom's bonds (the etchant: HF; the proton's relay: H₂O; the surface: amorphous Si₂N₂O with 1.7 NH₂, 3.4 OH and 3.4 NH per nm²; the site: 2; the bond: to *O (a back bond); the atom's bonds to the solid: 3)", "what_changes": "the atom's end groups", "here": "(NH₂)"}, {"series": "A molecule breaks one of a surface atom's bonds (the etchant: HF; the proton's relay: H₂O; the atom's end groups: (NH₂); the atom's bonds to the solid: 3; the kind of bond: one to the solid)", "what_changes": "the surface and its site, and where an atom has unlike bonds the one that breaks", "here": "amorphous Si₂N₂O with 1.7 NH₂, 3.4 OH and 3.4 NH per nm²; site 2; (*N)(*O)₂Si(NH₂); bond to *O (a back bond)"}], "method": {"slab": "The slab was cut from a glass that learned NEP potentials quenched from the melt, and that r²SCAN+rVV10 relaxed to zero stress. Its lower part is held, and the cut bonds there are capped with H. The learned PET-MAD-S 1.6 annealed both the glass and the slab's top, and r²SCAN+rVV10 then chose among several forms. For this record DFT relaxed all but the 43 held atoms of the slab's 115 (Si₃₅N₃₈H₂₄O₁₈), in a periodic cell of 10.92 by 10.79 Å at 90° (1.18 nm²) that is 27.5 Å high. The cell's sides and the held atoms' places were set beforehand, with our DFT code, another plane-wave PAW code.", "dft": "Plane-wave PAW DFT in VASP 6.6.1, with a cutoff of 500 eV, the Γ point alone, Gaussian smearing of 0.01 eV and a dipole correction. Each gas is one molecule in a box, at the same cutoff. The PAW datasets are VASP's F_GW_new, H_GW, N_GW_new, O_GW_new and Si, whose projectors are applied in real space on slabs. Structures were converged on r²SCAN+rVV10's own forces, to 0.03 eV/Å unless a doubt says otherwise, by our optimiser, in which a learned potential only chooses the next point. Each energy is then a single point from a fresh start, with its total moment held at a whole number. Where a closed shell on a slab had orbitals that polarise easily, or a narrow gap, a start with opposed moments was tried too, and a triplet if that won, if the gap was narrow or, in r²SCAN+rVV10, if one atom had filled and empty levels close together. A molecule with a small gap was tried at other total moments. Other methods began from r²SCAN+rVV10's moments, and on a slab kept an open shell's total. The lowest state is given, and that search can miss a lower one. The values in HSE06-D3(BJ), rev-vdW-DF2 and RPBE are such single points on r²SCAN+rVV10's structures, and not those methods' own minima or saddles. RPBE has no dispersion term, so can put a state that dispersion binds, as it does a large adsorbed molecule, far too high. Short launches in RPBE start each run, seed its spins, and print the charges of r²SCAN+rVV10's orbitals, which they then hold still. Their energies and forces, of which VASP can warn, aren't used. HSE06's exact exchange is on VASP's coarser grid (PRECFOCK = Fast), which by an estimate puts about 1% of such cases off by 0.02 to 0.05 eV, or over 10% of a small value.", "search": "Paths were searched with the potential PET-MAD (PET-MAD-S 1.6, learned from r²SCAN without spin), with D3(BJ) added. From 2 choices of reacting atoms it relaxed 179 poses with the bonds half made, tried to climb from 26 of them to saddles, and drove the bonds from 16 other starts, and found 22 paths, repeats included. 5 of the lowest paths were then tried in DFT. Each saddle has a negative curvature in DFT, and was followed down on both sides. A lower path, or another reaction altogether, may exist. Any barrier between the gas and the path's start wasn't searched for in DFT. Beside those counts, a second search from 40 new starts, with another learned potential, offered DFT two further paths. The lowest product was also sought by a second search, from new starts. Adsorbed forms were then sought again, by 350 relaxations on PET-MAD, this time also keeping those in which a proton passes to a base. Some began on the nearby NH₂ groups, which was only tried for hydrogen halides. DFT relaxed 1 of the new forms, which gave the adsorbed complex. ", "zero_point_terms": "They are harmonic, from the vibrations of 13 atoms at and around the reacting bonds, with all the others held. DFT's are from central differences of 0.03 Å, which soften the turning of an X–H, so that a free H₂'s or HF's reads up to about 200i cm⁻¹. "}, "known_errors": ["Where 17 saddles from the same search were set against experiments, mostly for small molecules on silicon and metals, r²SCAN+rVV10's energy from the gas was off by 0.38 eV on average (70% of their mean size), and too low in 16. Against seven measured activation energies of eliminations from silanes, halodisilanes and germanes in the gas, r²SCAN+rVV10 with zero-point terms was off by 0.18 eV on average (8%), and missed our mark on the changes between like reactions (0.28 eV off, or about 100% of their mean size). On those molecules ωB97M-V (7%) and CCSD(T) (5%) met our marks. The highest step of one atom's removal didn't predict the measured activation energies of eight whole etches of Si and SiO₂, and missed our mark. Three of those, all by halogens or their atoms, had a stage for which no path to a stable product was found, and the other five were off by 0.8 eV on average (about 80%). These checks, and any counts of repeated searches, are from calculations in our DFT code, another code. The quickest 26 of 28 steps that were searched afresh in both codes had the same sort of outcome, though in one a search found only a part of the path. Their r²SCAN+rVV10 barriers and other energies differed by a mean 0.018 eV (under 2%), and by at most 0.05 eV but for two reaction energies (0.13 and 0.28 eV), whose searches probably found different products. The other 2 weren't compared.", "In a random 44 steps with a whole barrier, a harder search from another seed moved that by a mean 0.04 eV (3%), and lowered no highest saddle by over 0.05 eV, but in two it found only a barrier 0.3 or 0.5 eV (5 or 48%) higher. Of eight with a partial or stray path, it lowered one by 1.05 eV (75% of those barriers' mean). Of 11 with no barrier, it gave a saddle in one. ", "Energies are electronic ones, extrapolated to no smearing, with no zero-point, thermal or entropy terms and no spin–orbit coupling. They hold for this slab and coverage, and the slab's size wasn't varied for this case.", "A lower adsorbed form may still lie nearby. "], "doubts": ["This is one patch of 1.2 nm² of one glass, whose sites differ from each other and from other patches'. Its top has tetrahedra that share an edge, which may be unusually reactive."], "reacting_bonds": {"mechanism_searched": "The reacting Si atom gains F, and the O atom from which it parts gains H. The proton goes by way of H₂O, which takes it and gives up one of its own.", "site_and_mechanism": "by a relay", "bonds_to_form": ["Si84–F116", "O118–H117", "O74–H119"], "bonds_to_break": ["F116–H117", "O118–H119", "Si84–O74"]}, "outcome": "Two saddles were found on the path. The step's largest rise is from the adsorbed complex to the products apart. ", "values": [{"quantity": "barrier", "definition": "The energy of saddle 2 less that of the adsorbed complex. It's the path's largest rise from a minimum to a later saddle. The path itself starts 0.36 eV above the latter, and no barrier between those two was calculated. Each method takes its own largest such value, among the sound states that it calculated, so in HSE06-D3(BJ) and RPBE it's from the adsorbed complex to saddle 1.", "eV": {"r²SCAN+rVV10": 0.87, "HSE06-D3(BJ)": 1.04, "rev-vdW-DF2": 0.91, "RPBE": 1.26}, "agreement": "The slab's 3 methods with dispersion span 0.17 eV, or 20% of r²SCAN+rVV10's value.", "zero_point_term_to_add_eV": {"r²SCAN+rVV10": 0.04}}, {"quantity": "saddle's energy from the gas", "definition": "The energy of saddle 2 less that of the reactants apart. It's negative where the saddle lies below the gas's level. Each method takes its own largest such value, among the sound states that it calculated, so in HSE06-D3(BJ) and RPBE it's from the reactants apart to saddle 1.", "eV": {"r²SCAN+rVV10": -0.85, "HSE06-D3(BJ)": -0.56, "rev-vdW-DF2": -0.7, "RPBE": 0.45}, "agreement": "The slab's 3 methods with dispersion agree on the sign, and span 0.29 eV, or 34% of r²SCAN+rVV10's value. RPBE, without dispersion, has the opposite sign to r²SCAN+rVV10.", "zero_point_term_to_add_eV": {"r²SCAN+rVV10": 0.26}}, {"quantity": "reverse barrier", "definition": "The energy of saddle 2 less that of the path's end. It's the largest such rise on the way back from the path's end. Each method takes its own largest such value, among the sound states that it calculated, so in HSE06-D3(BJ) and RPBE it's from the path's end to saddle 1.", "eV": {"r²SCAN+rVV10": 0.45, "HSE06-D3(BJ)": 0.53, "rev-vdW-DF2": 0.44, "RPBE": 0.68}, "agreement": "The slab's 3 methods with dispersion span 0.09 eV, or 20% of r²SCAN+rVV10's value.", "zero_point_term_to_add_eV": {"r²SCAN+rVV10": 0.02}}, {"quantity": "largest rise", "definition": "Each method's own largest rise from one state to a later one, between the reactants and the products, among the states that it calculated. In r²SCAN+rVV10 it's from the adsorbed complex to the products apart. In r²SCAN+rVV10 its surface after the step lies 0.31 eV above the lowest product found, so a better way to the gas may need up to that much less.", "eV": {"r²SCAN+rVV10": 1.37, "HSE06-D3(BJ)": 1.39, "rev-vdW-DF2": 1.38, "RPBE": 1.26}, "agreement": "The slab's 3 methods with dispersion span 0.02 eV, or 1% of r²SCAN+rVV10's value.", "zero_point_term_to_add_eV": {"r²SCAN+rVV10": -0.1}}, {"quantity": "adsorption energy", "definition": "The energy of the adsorbed complex less that of the reactants apart. It's negative where the gas binds, before it reacts. Only places near the reacting sites were searched.", "eV": {"r²SCAN+rVV10": -1.72, "HSE06-D3(BJ)": -1.6, "rev-vdW-DF2": -1.61, "RPBE": -0.81}, "agreement": "The slab's 3 methods with dispersion agree on the sign, and span 0.12 eV, or 7% of r²SCAN+rVV10's value. RPBE, without dispersion, has the same sign as r²SCAN+rVV10.", "zero_point_term_to_add_eV": {"r²SCAN+rVV10": 0.22}}, {"quantity": "reaction energy", "definition": "The energy of the products apart less that of the reactants apart. It's negative where the step releases energy. The surface after was relaxed from this path's end, and may not be in its lowest form.", "eV": {"r²SCAN+rVV10": -0.34, "HSE06-D3(BJ)": -0.21, "rev-vdW-DF2": -0.23, "RPBE": 0.15}, "agreement": "The slab's 3 methods with dispersion agree on the sign, and span 0.13 eV, or 38% of r²SCAN+rVV10's value. RPBE, without dispersion, has the opposite sign to r²SCAN+rVV10.", "zero_point_term_to_add_eV": {"r²SCAN+rVV10": 0.12}}, {"quantity": "reaction energy to the lowest product found", "definition": "The same equation's energy, to the lowest product of a separate search over sites and conformers, which a learned potential proposed and DFT relaxed. No path to that product is given. This case's series take this value. Its route or site: by a relay. In it O78 is bonded to H119 and Si76; Si84 is bonded to F116, O74, N113 and N77; F116 is bonded to Si84; H119 is bonded to O78.", "eV": {"r²SCAN+rVV10": -0.65, "HSE06-D3(BJ)": -0.61, "rev-vdW-DF2": -0.49, "RPBE": -0.09}, "agreement": "The slab's 3 methods with dispersion agree on the sign, and span 0.16 eV, or 25% of r²SCAN+rVV10's value. RPBE, without dispersion, has the same sign as r²SCAN+rVV10."}, {"quantity": "reaction energy before anything leaves", "definition": "The energy of the path's end less that of the reactants apart.", "eV": {"r²SCAN+rVV10": -1.3, "HSE06-D3(BJ)": -1.1, "rev-vdW-DF2": -1.15, "RPBE": -0.22}, "agreement": "The slab's 3 methods with dispersion agree on the sign, and span 0.20 eV, or 15% of r²SCAN+rVV10's value. RPBE, without dispersion, has the same sign as r²SCAN+rVV10.", "zero_point_term_to_add_eV": {"r²SCAN+rVV10": 0.24}}, {"quantity": "desorption energy of what leaves", "definition": "The energy of the products apart less that of the path's end. It includes the surface's relaxation afterwards, and no barrier to it was searched for. In r²SCAN+rVV10 its surface after the step lies 0.31 eV above the lowest product found, so a better way to the gas may need up to that much less.", "eV": {"r²SCAN+rVV10": 0.96, "HSE06-D3(BJ)": 0.89, "rev-vdW-DF2": 0.91, "RPBE": 0.38}, "agreement": "The slab's 3 methods with dispersion agree on the sign, and span 0.07 eV, or 7% of r²SCAN+rVV10's value. RPBE, without dispersion, has the same sign as r²SCAN+rVV10.", "zero_point_term_to_add_eV": {"r²SCAN+rVV10": -0.12}}], "rate_constants": {"about": "log₁₀ of rates in s⁻¹ over one saddle at one site, by harmonic transition-state theory. Each takes its method's energies, and r²SCAN+rVV10's quantum vibrations of the atoms that the zero-point terms cover, with those under 50 cm⁻¹ raised to that. The spread is that of the methods with dispersion. It isn't the whole error, since tunnelling, other paths, anharmonic motion and the other atoms' entropy are left out. None is given where a barrier is too low for the theory, or from a molecule that the method binds by under 3kT. They haven't been checked against measurements, and aren't rates of growth or etching.", "tables": [{"of": "From the adsorbed complex over saddle 2. The molecule can desorb instead, so this doesn't rank gases by how readily they react. The products lie above this saddle, so the whole step can be far slower. In HSE06-D3(BJ) and RPBE another of the path's rises is larger, so there the step can be slower than this.", "rates": [{"celsius": 25, "log10_per_second": {"r²SCAN+rVV10": -3.4, "HSE06-D3(BJ)": -4.9, "rev-vdW-DF2": -4.0, "RPBE": -7.6}, "spread_in_decades": 1.5}, {"celsius": 250, "log10_per_second": {"r²SCAN+rVV10": 3.1, "HSE06-D3(BJ)": 2.2, "rev-vdW-DF2": 2.8, "RPBE": 0.7}, "spread_in_decades": 0.9}, {"celsius": 600, "log10_per_second": {"r²SCAN+rVV10": 6.6, "HSE06-D3(BJ)": 6.1, "rev-vdW-DF2": 6.4, "RPBE": 5.1}, "spread_in_decades": 0.5}]}, {"of": "Backwards from the path's end over saddle 2. The molecule can desorb instead, so this doesn't rank gases by how readily they react. In HSE06-D3(BJ) and RPBE another of the path's rises is larger, so there the step can be slower than this.", "rates": [{"celsius": 25, "log10_per_second": {"r²SCAN+rVV10": 4.1, "HSE06-D3(BJ)": 4.0, "rev-vdW-DF2": 4.2, "RPBE": 2.6}, "spread_in_decades": 0.2}, {"celsius": 250, "log10_per_second": {"r²SCAN+rVV10": 7.4, "HSE06-D3(BJ)": 7.3, "rev-vdW-DF2": 7.5, "RPBE": 6.5}, "spread_in_decades": 0.2}, {"celsius": 600, "log10_per_second": {"r²SCAN+rVV10": 9.1, "HSE06-D3(BJ)": 9.0, "rev-vdW-DF2": 9.1, "RPBE": 8.6}, "spread_in_decades": 0.1}]}]}, "notes": ["Where two minima follow each other on the path, the saddle between them wasn't located. They can differ in conformation or in bonding.", "No saddle was located between intermediate 1 and intermediate 2. But a chain of 17 DFT points joins them, in steps of at most 0.45 Å for an atom and 0.15 Å for a bond, and in r²SCAN+rVV10 its top lies at -0.98 eV, against -0.85 eV for saddle 2."], "states": {"about": "All of these are r²SCAN+rVV10's, unless a key names another method. An atom's number is its place in the cell, and a bonded neighbour is any atom within about 1.3 times the sum of the covalent radii, which at a saddle can be a mere contact. Energies count from the surface before the step, with any arriving gas far away. An imaginary wavenumber is from DFT's curvature along a direction that the optimiser's model gave, so its size is roughly a lower limit. Stiff vibrations are the harmonic ones above 1300 cm⁻¹, of the atoms around the reacting bonds alone. A slab's gap and edges are those of the whole thin slab at its k-points, surface states and underside included, so they aren't the material's own. Where a molecule has no bound empty level, its LUMO is a state of its box. The dipole is the whole cell's, and is positive where its positive end is on top. Bader's charges are from VASP's smooth valence density, in basins that critic2 found, and in tests lay up to 0.23 e from those of our DFT code (about 6% of Si's, and 10% of H's). ", "in_order": [{"state": "the surface before the step", "is": "a minimum", "lengths_Å": {"Si84–O74": 1.63}, "stiff_vibrations_per_cm": [1572, 3529, 3615], "bonded_neighbours_Å": {"O74": "Si84 1.63, Si60 1.64", "Si84": "O74 1.63, O78 1.64, N113 1.71, N77 1.72"}, "bader_charges_e": {"O74": -1.63, "Si84": 3.18}, "gap_eV": {"r²SCAN+rVV10": 4.44, "HSE06-D3(BJ)": 5.19}, "band_edges_from_the_vacuum_eV": {"r²SCAN+rVV10": {"highest_filled": -5.58, "lowest_empty": -1.15}, "HSE06-D3(BJ)": {"highest_filled": -6.25, "lowest_empty": -1.06}}, "dipole_e_Å": -0.11, "angles_deg": {"Si84–O74–Si60": 126}}, {"state": "the first arriving gas", "is": "a molecule of HF", "lengths_Å": {"F116–H117": 0.92}, "stiff_vibrations_per_cm": [4055], "bonded_neighbours_Å": {"F116": "H117 0.92", "H117": "F116 0.92"}, "bader_charges_e": {"F116": -0.77, "H117": 0.77}, "homo_lumo_gap_eV": {"r²SCAN+rVV10": 9.72, "HSE06-D3(BJ)": 10.73}}, {"state": "the second arriving gas", "is": "a molecule of H₂O", "lengths_Å": {"O118–H119": 0.96}, "stiff_vibrations_per_cm": [1629, 3778, 3882], "bonded_neighbours_Å": {"O118": "H119 0.96, H120 0.96", "H119": "O118 0.96"}, "bader_charges_e": {"O118": -1.25, "H119": 0.62}, "homo_lumo_gap_eV": {"r²SCAN+rVV10": 7.19, "HSE06-D3(BJ)": 7.95}}, {"state": "the adsorbed complex", "is": "a minimum off the path, the lowest that was found with the gas whole, which may lie at another site", "energy_eV": -1.72, "lengths_Å": {"O118–H117": 4.42, "F116–H117": 1.03, "O118–H119": 0.98, "H117–N113": 1.45, "O118–H110": 1.62}, "stiff_vibrations_per_cm": [1314, 1585, 1700, 2076, 3447, 3518, 3539, 3547], "bonded_neighbours_Å": {"H110": "O109 1.00", "N113": "H114 1.02, H115 1.02, Si84 1.75", "F116": "H117 1.03", "H117": "F116 1.03", "O118": "H119 0.98, H120 0.98", "H119": "O118 0.98"}, "bader_charges_e": {"H110": 0.7, "N113": -1.6, "F116": -0.81, "H117": 0.69, "O118": -1.36, "H119": 0.67, "sum over the atoms from the gas": -0.11}, "gap_eV": {"r²SCAN+rVV10": 4.5, "HSE06-D3(BJ)": 5.29}, "dipole_e_Å": -0.33}, {"state": "the path's start", "is": "a minimum", "energy_eV": -1.36, "lengths_Å": {"Si84–F116": 3.82, "O118–H117": 1.3, "O74–H119": 1.73, "F116–H117": 1.05, "O118–H119": 0.98, "Si84–O74": 1.66}}, {"state": "saddle 1", "is": "a saddle", "energy_eV": -0.87, "lengths_Å": {"Si84–F116": 1.9, "O118–H117": 1.0, "O74–H119": 1.79, "F116–H117": 1.61, "O118–H119": 1.0, "Si84–O74": 1.68}, "angles_deg": {"H117–F116–Si84": 107, "O74–Si84–F116": 84, "F116–H117–O118": 142, "H119–O118–H117": 97, "O118–H119–O74": 133, "Si84–O74–H119": 121}, "imaginary_wavenumber_per_cm": 307, "stiff_vibrations_per_cm": [1512, 1576, 1730, 2120, 3105, 3299, 3578, 3680], "bonded_neighbours_Å": {"O74": "Si60 1.63, Si84 1.68", "Si84": "O78 1.67, O74 1.68, N113 1.71, N77 1.83, F116 1.90", "F116": "Si84 1.90", "H117": "O118 1.00", "O118": "H119 1.00, H117 1.00, H120 1.07", "H119": "O118 1.00"}, "bader_charges_e": {"O74": -1.63, "Si84": 3.21, "F116": -0.86, "H117": 0.71, "O118": -1.33, "H119": 0.69}, "gap_eV": {"r²SCAN+rVV10": 4.54, "HSE06-D3(BJ)": 5.32}, "dipole_e_Å": -0.15}, {"state": "intermediate 1", "is": "a minimum", "energy_eV": -1.0, "lengths_Å": {"Si84–F116": 1.78, "O118–H117": 0.98, "O74–H119": 1.41, "F116–H117": 2.59, "O118–H119": 1.06, "Si84–O74": 1.72}}, {"state": "intermediate 2", "is": "a minimum", "energy_eV": -1.08, "lengths_Å": {"Si84–F116": 1.7, "O118–H117": 0.97, "O74–H119": 1.02, "F116–H117": 2.11, "O118–H119": 1.56, "Si84–O74": 1.82}}, {"state": "saddle 2", "is": "a saddle", "energy_eV": -0.85, "lengths_Å": {"Si84–F116": 1.66, "O118–H117": 0.97, "O74–H119": 1.0, "F116–H117": 1.86, "O118–H119": 1.67, "Si84–O74": 2.01}, "angles_deg": {"H117–F116–Si84": 133, "O74–Si84–F116": 78, "F116–H117–O118": 125, "H119–O118–H117": 89, "O118–H119–O74": 160, "Si84–O74–H119": 113}, "stiff_vibrations_per_cm": [1357, 1584, 1612, 2984, 3185, 3425, 3503, 3724], "bonded_neighbours_Å": {"O74": "H119 1.00, Si60 1.69, Si84 2.01", "Si84": "O78 1.64, O74 2.01, F116 1.66, N77 1.74, N113 1.79", "F116": "Si84 1.66", "H117": "O118 0.97", "O118": "H117 0.97, H120 1.00", "H119": "O74 1.00"}, "bader_charges_e": {"O74": -1.53, "Si84": 3.2, "F116": -0.87, "H117": 0.67, "O118": -1.34, "H119": 0.69}, "gap_eV": {"r²SCAN+rVV10": 4.5, "HSE06-D3(BJ)": 5.29}, "dipole_e_Å": -0.14}, {"state": "the path's end", "is": "a minimum", "energy_eV": -1.3, "lengths_Å": {"Si84–F116": 1.61, "O118–H117": 0.96, "O74–H119": 0.98, "F116–H117": 2.03, "O118–H119": 1.77, "Si84–O74": 2.5}, "stiff_vibrations_per_cm": [1568, 1634, 3258, 3425, 3493, 3584, 3769], "bonded_neighbours_Å": {"O74": "H119 0.98, Si60 1.63", "Si84": "F116 1.61, O78 1.64, N77 1.69, N113 1.76", "F116": "Si84 1.61", "H117": "O118 0.96", "O118": "H117 0.96, H120 0.99", "H119": "O74 0.98"}, "bader_charges_e": {"O74": -1.5, "Si84": 3.19, "F116": -0.85, "H117": 0.64, "O118": -1.31, "H119": 0.68}, "gap_eV": {"r²SCAN+rVV10": 4.43, "HSE06-D3(BJ)": 5.18}, "dipole_e_Å": -0.08}, {"state": "the surface after the step", "is": "a minimum", "lengths_Å": {"Si84–F116": 1.6, "O74–H119": 0.97, "Si84–O74": 2.65}, "stiff_vibrations_per_cm": [1568, 3499, 3588, 3755], "bonded_neighbours_Å": {"O74": "H119 0.97, Si60 1.64", "Si84": "F116 1.60, O78 1.63, N77 1.70, N113 1.75", "F116": "Si84 1.60", "H119": "O74 0.97"}, "bader_charges_e": {"O74": -1.46, "Si84": 3.19, "F116": -0.85, "H119": 0.66}, "gap_eV": {"r²SCAN+rVV10": 4.39, "HSE06-D3(BJ)": 5.14}, "band_edges_from_the_vacuum_eV": {"r²SCAN+rVV10": {"highest_filled": -5.57, "lowest_empty": -1.18}, "HSE06-D3(BJ)": {"highest_filled": -6.25, "lowest_empty": -1.11}}, "dipole_e_Å": -0.1}, {"state": "the leaving gas", "is": "a molecule of H₂O", "lengths_Å": {"O118–H117": 0.96}, "stiff_vibrations_per_cm": [1632, 3781, 3883], "bonded_neighbours_Å": {"H117": "O118 0.96", "O118": "H120 0.96, H117 0.96"}, "bader_charges_e": {"H117": 0.61, "O118": -1.23}, "homo_lumo_gap_eV": {"r²SCAN+rVV10": 7.19, "HSE06-D3(BJ)": 7.96}}]}, "structures": {"about": "Positions in Å of the reacting groups and the atoms that hold them, with the vacuum along +z. The minima and saddles are r²SCAN+rVV10's. The slab is periodic in its plane, so two bonded atoms may be printed a cell apart.", "the path's start": "Si60 5.92 0.18 13.45; O74 6.59 1.03 14.69; N77 4.36 2.43 14.85; O78 6.84 3.67 14.89; Si84 5.96 2.39 15.41; N113 6.01 2.36 17.09; F116 8.52 1.31 18.04; H117 8.33 0.53 17.36; O118 8.30 -0.27 16.33; H119 7.78 0.18 15.62; H120 7.91 -1.18 16.39", "saddle 1": "Si60 5.87 0.19 13.43; O74 6.59 1.00 14.65; N77 4.45 2.40 14.87; O78 6.71 3.77 15.06; Si84 6.12 2.30 15.61; N113 5.53 2.07 17.20; F116 7.81 2.03 16.45; H117 8.03 0.44 16.54; O118 8.33 -0.35 15.99; H119 7.99 -0.02 15.11; H120 7.83 -1.28 16.16", "saddle 2": "Si60 5.89 0.18 13.44; O74 6.59 1.02 14.73; N77 4.47 2.34 14.82; O78 6.81 3.78 15.07; Si84 5.90 2.60 15.77; N113 5.05 3.35 17.15; F116 6.99 1.93 16.84; H117 7.72 0.24 17.02; O118 8.26 -0.20 16.36; H119 7.36 0.56 15.18; H120 7.97 -1.16 16.33", "the path's end": "Si60 5.94 0.18 13.46; O74 6.68 0.99 14.66; N77 4.43 2.45 14.87; O78 6.95 3.70 15.05; Si84 5.71 2.97 15.84; N113 5.15 4.21 16.95; F116 6.17 1.93 16.97; H117 7.45 0.36 17.20; O118 8.13 -0.06 16.67; H119 7.37 0.54 15.19; H120 7.86 -1.00 16.55"}, "run_times": ["search for the lowest product with the learned potential PET-MAD and D3(BJ), 2 runs (117 to 120 atoms): 489 to 588 s each on 16 vCPUs (AMD EPYC).", "search for the step's paths with the learned potential PET-MAD and D3(BJ) (120 atoms): 9,767 s on 16 vCPUs (AMD EPYC).", "starts for a second search with the learned potential PET-MAD and D3(BJ) (120 atoms): 542 s on 8 vCPUs (AMD EPYC).", "searches for saddles and their ends with a learned potential, and not DFT (120 atoms): 257 s on one shared H100.", "single points on a second search's paths with the learned potential PET-MAD and D3(BJ) (120 atoms): 274 s on 4 vCPUs (Intel Xeon).", "r²SCAN+rVV10 relaxation in VASP, with the learned potential PET-MAD choosing the steps, 15 runs (115 to 120 atoms): 214 to 742 s each on 32 vCPUs (AMD EPYC, Intel Xeon).", "r²SCAN+rVV10 single point in VASP, after a rough start in RPBE, 24 runs (115 to 120 atoms): 189 to 394 s each on 32 vCPUs (AMD EPYC, Intel Xeon).", "r²SCAN+rVV10 relaxation of a molecule in VASP, with the learned potential PET-MAD choosing the steps, 4 runs (2 to 3 atoms): 75 to 142 s each on 8 vCPUs (AMD EPYC, Intel Xeon).", "r²SCAN+rVV10 single point of a molecule in VASP, after a rough start in RPBE, 4 runs (2 to 3 atoms): 80 to 129 s each on 8 vCPUs (AMD EPYC, Intel Xeon).", "r²SCAN+rVV10 search for saddles and their ends in VASP, with the learned potential PET-MAD choosing the steps (120 atoms): 32,485 s on 32 vCPUs (Intel Xeon).", "first guesses at the step's saddles with the learned potential PET-MAD and D3(BJ) (117 atoms): 374 s on 16 vCPUs (AMD EPYC).", "relaxations with a learned potential, and not DFT (117 atoms): 67 s on one shared H100.", "checks of the proposed structures with the learned potential PET-MAD and D3(BJ) (117 atoms): 20 s on 8 vCPUs (Intel Xeon).", "rev-vdW-DF2 single point in VASP, after a rough start in RPBE, 10 runs (115 to 120 atoms): 133 to 224 s each on 16 vCPUs (AMD EPYC, Intel Xeon).", "RPBE single point in VASP, after a rough start in RPBE, 10 runs (115 to 120 atoms): 122 to 223 s each on 16 vCPUs (AMD EPYC, Intel Xeon).", "HSE06-D3(BJ) single point in VASP, after a rough start in RPBE, 10 runs (115 to 120 atoms): 241 to 585 s each on 32 vCPUs (AMD EPYC, Intel Xeon).", "rev-vdW-DF2 single point of a molecule in VASP, after a rough start in RPBE, 4 runs (2 to 3 atoms): 34 to 42 s each on 8 vCPUs (AMD EPYC, Intel Xeon).", "RPBE single point of a molecule in VASP, after a rough start in RPBE, 4 runs (2 to 3 atoms): 19 to 24 s each on 8 vCPUs (AMD EPYC, Intel Xeon).", "HSE06-D3(BJ) single point of a molecule in VASP, after a rough start in RPBE, 4 runs (2 to 3 atoms): 25 to 38 s each on 8 vCPUs (AMD EPYC, Intel Xeon).", "r²SCAN+rVV10 force constants by finite differences in VASP, 9 runs (115 to 120 atoms): 2,974 to 12,828 s each on 32 vCPUs (AMD EPYC, Intel Xeon).", "r²SCAN+rVV10 force constants by finite differences in VASP, 4 runs (2 to 3 atoms): 263 to 452 s each on 8 vCPUs (AMD EPYC, Intel Xeon).", "search for adsorbed complexes with the learned potential PET-MAD and D3(BJ), 6 runs (120 atoms): 760 to 1,506 s each on 16 vCPUs (AMD EPYC, Intel Xeon).", "r²SCAN+rVV10 search for a saddle and its ends in VASP, with the learned potential PET-MAD choosing the steps, 3 runs (120 atoms): 495 to 2,137 s each on 32 vCPUs (AMD EPYC, Intel Xeon).", "r²SCAN+rVV10 chain of points between two minima in VASP, with the learned potential PET-MAD choosing the steps (120 atoms): 2,098 s on 32 vCPUs (Intel Xeon)."]}